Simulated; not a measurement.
{"formula": "H2SO4", "space_group": "P2_1/c", "property": "spin–orbit splittings at the band edges", "method": {"name": "r²SCAN with spin–orbit coupling", "program": "dft", "known_error": "In our tests on 11 semiconductors with no atom heavier than tellurium, r²SCAN's split-off energies were typically 5% under the measured ones (in Carrier and Wei, arXiv:cond-mat/0403409), while its gaps are usually too narrow, and its spin splittings have had only one test against measurement (Sakano et al., arXiv:1205.3005)."}, "notes": ["The bands, and so the gap, were made self-consistent with spin–orbit coupling, with no atom moved.", "The crystal has an inversion, which with time reversal keeps every level twofold, so no band's spins are split.", "Coordinates of k are in the reciprocal axes of the conventional cell.", "The remaining notes are on the crystal's structure and ground state.", "In a crystal of molecules, the gap in r²SCAN+rVV10 was typically 35 to 45% narrower than by G₀W₀ in our tests."], "values": {"r²SCAN_gap_without_the_coupling_eV": 7.08, "r²SCAN_gap_with_the_coupling_eV": 7.08, "valence_top_at": "zone-boundary point k = (0.5, 0, 0)", "conduction_bottom_at": "Γ", "valence_spin_splitting_meV": 0, "valence_spin_splitting_coefficient_α_eV_Å": 0, "conduction_spin_splitting_meV": 0, "conduction_spin_splitting_coefficient_α_eV_Å": 0}, "structure": {"cell": {"a": 7.626, "b": 4.539, "c": 8.357, "beta": 107.89}, "sites": [["H", "4e", 0.0846, 0.2233, 0.426], ["H", "4e", 0.3804, 0.1757, 0.8122], ["S", "4e", 0.2367, 0.5716, 0.823], ["O", "4e", 0.087, 0.5395, 0.6693], ["O", "4e", 0.1807, 0.0682, 0.4689], ["O", "4e", 0.3059, 0.6405, 0.3761], ["O", "4e", 0.4046, 0.1092, 0.3114]], "relaxed_in": "r²SCAN+rVV10", "starting_structure": "a calculated one from the Materials Project"}, "ground_state": {"method": "r²SCAN+rVV10", "program": "dft", "energy_above_hull_meV_per_atom": 0, "magnetic_order": "none"}, "notes_on_the_results": {"notes": ["Without the coupling, neither edge is a threefold level that lies clear of the other bands, so no split-off energy is given."]}, "run_times": {"this_property": ["r²SCAN single point (28 atoms, 36 k-points): 9 s on 4 vCPUs (Intel Xeon).", "r²SCAN single point (28 atoms, 140 k-points): 5 s on 16 vCPUs (AMD EPYC).", "r²SCAN single point with band energies, 2 runs (28 atoms, 36 k-points): 5 s (bands at 21 k-points) and 13 s (bands at 97 k-points) on 16 vCPUs.", "r²SCAN single point with band energies (28 atoms, 36 k-points, bands at 11 k-points): 12 s on 4 vCPUs (Intel Xeon).", "r²SCAN+SOC single point with band energies (28 atoms, 36 k-points, with a search for the band edges over many further k-points): 20 s on 16 vCPUs (Intel Xeon).", "Together these used 13 vCPU-minutes."]}}